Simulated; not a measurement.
{"material": "amorphous Ta₈₅Ti₁₅ oxide", "family": "optical oxide films and glasses", "design": {"base": "Ta", "second": "Ti", "second_percent": 15, "third": null, "third_percent": 0, "fourth": null, "fourth_percent": 0}, "nominal_atomic_percent": {"O": 70.8, "Ta": 24.82, "Ti": 4.38}, "method": "One cell of this glass, which learned potentials quenched from the melt and DFT then relaxed. One cell's values scatter about the glass's. Springs kept the hot anions from pairing. So fast a quench leaves more disorder than a real glass has, and the composition may really crystallise or unmix. VASP then calculated the cells in r²SCAN+rVV10 at one k-point, without spin. A cell counts as relaxed if no force is over 0.15 eV/Å. A learned potential proposes how the ions follow a strain or a field, and directions in which it slides are pinned. That can leave one cell's modulus a fifth too high. The moduli are Voigt's averages, an upper bound. Neighbours are counted within 1.32 times the cation's usual distance to its three nearest anions, and their means are over the cations. The mean bond length averages each kind of bond's median. The formation energy is from the elements' crystals and molecules, whose runs had their own cutoff and k-meshes, with no correction. The electrons' responses are plain r²SCAN's. The spectrum is of independent electrons on a finer mesh, with the empty bands raised by HSE06's shift. Tauc's line is fitted where α is 30,000 to 200,000 per cm, and no gap is given where it ends well below the cells' lowest transitions. The index is at 633 nm, from ε∞ in a finite field, with that spectrum's dispersion.", "check_against_measurements": {"summary": "Against measurements on dense films and bulk glasses of oxides and oxynitrides, this method's mean error, and its root-mean-square error in a change, were: density 1% low and 5% (45 cases); Young's modulus 18% low and 21% (29 cases); index 1% high and 3% (34 cases); dielectric constant κ 3% low and 37% (76 cases); Tauc gap 13% low and 23% (31 cases, and 1 with no value). Over amorphous materials of all sorts, they were 1% high and 2% for 50 bond lengths, and 1% high and 13% for 53 coordination numbers. No formation energy or thermal conductivity was compared.", "properties": {"density": {"bar": "met", "least_change_taken_as_resolved": "12%"}, "Young's modulus": {"bar": "missed, with an error in a change of 21% (23% among films), against a bar of 11% and 64% for predicting no change", "least_change_taken_as_resolved": "26%"}, "refractive index": {"bar": "missed, with an error in a change of 4.1% among films, against a bar of 3.5% and 19% for predicting no change", "least_change_taken_as_resolved": "7%"}, "dielectric constant κ": {"bar": "missed, with an error in a change of 37% (45% among films), against a bar of 15% and 90% for predicting no change", "least_change_taken_as_resolved": "57%"}, "Tauc gap": {"bar": "missed, with an error in a change of 23%, against a bar of 9% and 39% for predicting no change", "least_change_taken_as_resolved": "26%"}, "mean bond length": {"bar": "missed, with an error in a change of 2.7% among films, against a bar of 2% and 22% for predicting no change", "least_change_taken_as_resolved": "4%"}, "mean coordination number": {"bar": "missed, with an error in a change of 13% (15% among films), against a bar of 10% and 69% for predicting no change", "least_change_taken_as_resolved": "17%"}}}, "atoms_in_the_cell": {"O": 68, "Ta": 24, "Ti": 4}, "density_g_per_cm3": 7.348, "youngs_modulus_gpa": 102.169, "mean_coordination": 5.643, "mean_bond_length_angstrom": 1.951, "formation_energy_ev_per_atom": -3.039, "static_dielectric_constant": 23.951, "refractive_index": 2.176, "tauc_gap_ev": 4.416, "bulk_modulus_gpa": 78.812, "shear_modulus_gpa": 39.787, "electronic_dielectric_constant": 4.527, "hse06_gap_between_levels_at_gamma_ev": 4.281, "failures": [], "structure_from_the_learned_potential": {"cubic_cell_side_angstrom": 10.976, "positions_angstrom": {"O": [[6.803, 9.207, 7.603], [10.941, 10.474, 4.189], [9.046, 9.174, 6.213], [5.364, 3.476, 8.278], [2.112, 8.566, 10.945], [2.913, 4.127, 2.926], [3.184, 8.481, 6.993], [2.846, 7.054, 4.381], [8.138, 9.332, 3.914], [4.454, 2.747, 0.342], [3.936, 10.497, 0.505], [5.692, 6.675, 8.169], [5.956, 1.353, 9.281], [9.133, 4.277, 7.449], [10.051, 3.464, 0.951], [2.062, 1.432, 10.567], [4.877, 5.532, 4.283], [1.817, 6.009, 1.718], [6.547, 10.781, 5.32], [5.398, 2.919, 3.19], [0.24, 10.233, 10.706], [9.59, 9.067, 8.954], [8.006, 5.283, 0.911], [4.946, 10.26, 3.209], [1.981, 1.582, 7.732], [10.259, 5.492, 2.425], [7.66, 4.304, 3.415], [6.75, 9.881, 1.603], [5.324, 2.882, 5.8], [9.209, 0.723, 0.815], [1.298, 1.969, 4.477], [2.454, 10.208, 9.015], [10.845, 2.831, 8.862], [8.86, 6.773, 4.494], [5.644, 4.92, 10.21], [9.067, 0.844, 9.185], [5.708, 8.011, 5.412], [1.017, 7.677, 8.387], [7.527, 1.32, 2.972], [9.163, 6.685, 7.54], [10.193, 5.249, 9.956], [7.163, 2.667, 0.742], [4.387, 0.409, 7.139], [7.505, 1.753, 7.115], [7.015, 7.037, 2.346], [1.509, 10.172, 1.943], [10.816, 8.132, 2.854], [7.309, 9.716, 10.085], [9.374, 9.034, 0.885], [0.057, 7.035, 0.269], [3.338, 6.438, 9.524], [7.269, 4.998, 5.835], [3.927, 7.858, 2.164], [10.006, 1.866, 6.433], [0.63, 10.125, 7.138], [0.096, 7.86, 5.651], [4.539, 8.847, 9.178], [7.556, 6.781, 9.86], [2.883, 3.998, 8.62], [2.509, 10.659, 5.19], [5.673, 7.911, 0.192], [9.734, 2.33, 3.401], [2.952, 1.258, 2.629], [4.866, 5.456, 1.628], [7.906, 3.585, 9.364], [1.485, 4.033, 10.9], [10.409, 4.54, 5.221], [3.841, 5.655, 6.74]], "Ta": [[6.348, 6.193, 0.694], [2.481, 10.896, 7.189], [8.679, 5.409, 9.041], [10.042, 8.861, 4.417], [0.214, 5.183, 0.761], [10.607, 8.6, 7.426], [9.068, 10.231, 10.368], [1.644, 2.846, 9.387], [0.251, 8.71, 1.075], [10.652, 2.712, 4.911], [9.106, 2.335, 8.101], [6.039, 4.162, 4.606], [6.044, 2.941, 10.258], [4.916, 9.336, 1.525], [3.877, 2.767, 2.174], [8.457, 5.868, 2.802], [5.667, 1.774, 7.344], [6.291, 8.306, 9.159], [8.804, 2.261, 1.653], [4.017, 7.29, 5.82], [2.674, 8.191, 9.188], [4.426, 5.25, 8.519], [6.848, 10.664, 3.348], [3.353, 6.111, 2.733]], "Ti": [[1.702, 0.24, 3.726], [7.139, 9.189, 5.854], [9.015, 5.575, 6.014], [2.084, 10.672, 0.06]]}}, "structure_relaxed_by_dft": {"cubic_cell_side_angstrom": 10.831, "positions_angstrom": {"O": [[6.561, 9.405, 7.539], [10.697, 10.402, 4.194], [8.785, 9.0, 6.259], [5.198, 3.32, 7.945], [1.965, 8.461, 0.141], [2.752, 4.112, 2.796], [3.041, 8.401, 7.011], [3.09, 6.858, 4.409], [7.897, 9.562, 4.026], [4.306, 2.755, 0.003], [3.906, 10.294, 0.515], [5.345, 6.813, 7.723], [5.988, 1.261, 8.992], [9.2, 4.215, 7.49], [10.017, 3.401, 0.896], [2.112, 1.313, 10.426], [5.037, 5.109, 3.916], [1.949, 6.116, 1.625], [6.251, 0.076, 5.398], [4.885, 2.698, 2.676], [0.186, 10.221, 0.122], [9.466, 8.984, 9.053], [8.163, 5.23, 0.262], [4.798, 10.355, 3.195], [1.944, 1.537, 7.67], [10.384, 5.252, 2.472], [7.786, 4.342, 2.864], [6.747, 10.038, 1.733], [5.339, 2.628, 5.416], [8.821, 0.839, 1.005], [1.461, 1.922, 4.408], [2.28, 10.026, 8.991], [10.731, 2.699, 8.926], [8.59, 6.699, 4.616], [5.681, 4.885, 9.804], [9.017, 0.781, 9.109], [5.674, 8.008, 5.281], [0.935, 7.471, 8.416], [7.187, 1.859, 3.283], [9.103, 6.579, 7.546], [10.468, 5.086, 9.749], [6.953, 2.744, 0.713], [4.222, 0.324, 7.094], [7.526, 1.714, 6.925], [7.313, 6.949, 2.019], [1.477, 9.646, 2.276], [10.141, 7.814, 2.914], [7.086, 9.735, 10.013], [9.127, 8.897, 0.966], [10.71, 6.889, 0.4], [3.355, 6.347, 9.446], [7.425, 4.404, 5.425], [4.126, 7.8, 2.295], [10.079, 1.852, 6.364], [0.484, 9.923, 7.12], [0.057, 7.804, 5.626], [4.393, 8.793, 9.163], [7.355, 6.81, 9.48], [2.692, 4.082, 8.505], [2.444, 10.359, 5.159], [5.687, 7.865, 0.204], [9.661, 2.248, 3.371], [2.406, 1.11, 2.101], [4.925, 5.467, 1.408], [7.871, 3.447, 9.189], [1.803, 3.744, 0.28], [10.347, 4.521, 5.139], [3.746, 5.416, 6.497]], "Ta": [[6.44, 6.118, 0.463], [2.33, 10.601, 7.165], [8.75, 5.304, 9.154], [9.785, 8.813, 4.53], [0.439, 5.054, 0.782], [10.326, 8.338, 7.522], [8.823, 10.214, 10.449], [1.679, 2.687, 9.231], [0.147, 8.536, 1.221], [10.667, 2.687, 4.823], [9.022, 2.234, 7.971], [6.112, 3.634, 4.025], [5.981, 2.864, 9.938], [4.984, 9.261, 1.553], [3.304, 2.745, 1.665], [8.712, 6.047, 2.868], [5.627, 1.565, 7.016], [6.148, 8.331, 9.015], [8.612, 2.532, 1.708], [4.08, 7.227, 5.987], [2.562, 8.068, 9.227], [4.303, 5.117, 8.29], [6.604, 0.077, 3.43], [3.509, 5.987, 2.718]], "Ti": [[1.631, 0.115, 3.731], [6.935, 9.234, 5.816], [8.876, 5.287, 5.996], [2.033, 10.581, 0.467]]}}, "run_times": ["melt and quench on the learned potential PET-MAD-S 1.6 (with VASP's single points, to correct its pressure), 6 runs (96 to 103 atoms): 4,967 to 9,710 s each on 4 vCPUs (AMD EPYC, Intel Xeon).", "r²SCAN+rVV10 relaxation in VASP, 6 runs (96 to 103 atoms): 467 to 3,101 s each on 16 vCPUs (AMD EPYC, Intel Xeon).", "r²SCAN response to a field in VASP, 4 runs (96 to 103 atoms): 2,566 to 3,704 s each on 16 vCPUs (AMD EPYC).", "r²SCAN+rVV10 force constants in VASP, 4 runs (96 to 103 atoms): 772 to 1,025 s each on 16 vCPUs (AMD EPYC, Intel Xeon).", "r²SCAN+rVV10 elastic constants in VASP, 6 runs (96 to 103 atoms): 1,279 to 1,786 s each on 16 vCPUs (AMD EPYC, Intel Xeon).", "HSE06 levels in VASP, 4 runs (96 to 103 atoms): 296 to 345 s each on 16 vCPUs (AMD EPYC, Intel Xeon).", "r²SCAN optical spectrum in VASP, 4 runs (96 to 103 atoms): 771 to 1,190 s each on 16 vCPUs (AMD EPYC, Intel Xeon)."]}